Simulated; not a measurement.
{"material": "amorphous Bi₆₉Si₁₆Nb₁₅ oxide", "family": "optical oxide films and glasses", "design": {"base": "Bi", "second": "Nb", "second_percent": 15, "third": "Si", "third_percent": 16, "fourth": null, "fourth_percent": 0}, "nominal_atomic_percent": {"Bi": 25.27, "Nb": 5.49, "O": 63.37, "Si": 5.86}, "method": "One cell of this glass, which learned potentials quenched from the melt and DFT then relaxed. One cell's values scatter about the glass's. Springs kept the hot anions from pairing. So fast a quench leaves more disorder than a real glass has, and the composition may really crystallise or unmix. VASP then calculated the cells in r²SCAN+rVV10 at one k-point, without spin. A cell counts as relaxed if no force is over 0.15 eV/Å. A learned potential proposes how the ions follow a strain or a field, and directions in which it slides are pinned. That can leave one cell's modulus a fifth too high. The moduli are Voigt's averages, an upper bound. Neighbours are counted within 1.32 times the cation's usual distance to its three nearest anions, and their means are over the cations. The mean bond length averages each kind of bond's median. The formation energy is from the elements' crystals and molecules, whose runs had their own cutoff and k-meshes, with no correction. The electrons' responses are plain r²SCAN's. The spectrum is of independent electrons on a finer mesh, with the empty bands raised by HSE06's shift. Tauc's line is fitted where α is 30,000 to 200,000 per cm, and no gap is given where it ends well below the cells' lowest transitions. The index is at 633 nm, from ε∞ in a finite field, with that spectrum's dispersion.", "check_against_measurements": {"summary": "Against measurements on dense films and bulk glasses of oxides and oxynitrides, this method's mean error, and its root-mean-square error in a change, were: density 1% low and 5% (45 cases); Young's modulus 18% low and 21% (29 cases); index 1% high and 3% (34 cases); dielectric constant κ 3% low and 37% (76 cases); Tauc gap 13% low and 23% (31 cases, and 1 with no value). Over amorphous materials of all sorts, they were 1% high and 2% for 50 bond lengths, and 1% high and 13% for 53 coordination numbers. No formation energy or thermal conductivity was compared.", "properties": {"density": {"bar": "met", "least_change_taken_as_resolved": "12%"}, "Young's modulus": {"bar": "missed, with an error in a change of 21% (23% among films), against a bar of 11% and 64% for predicting no change", "least_change_taken_as_resolved": "26%"}, "refractive index": {"bar": "missed, with an error in a change of 4.1% among films, against a bar of 3.5% and 19% for predicting no change", "least_change_taken_as_resolved": "7%"}, "dielectric constant κ": {"bar": "missed, with an error in a change of 37% (45% among films), against a bar of 15% and 90% for predicting no change", "least_change_taken_as_resolved": "57%"}, "Tauc gap": {"bar": "missed, with an error in a change of 23%, against a bar of 9% and 39% for predicting no change", "least_change_taken_as_resolved": "26%"}, "mean bond length": {"bar": "missed, with an error in a change of 2.7% among films, against a bar of 2% and 22% for predicting no change", "least_change_taken_as_resolved": "4%"}, "mean coordination number": {"bar": "missed, with an error in a change of 13% (15% among films), against a bar of 10% and 69% for predicting no change", "least_change_taken_as_resolved": "17%"}}}, "atoms_in_the_cell": {"Bi": 26, "Nb": 6, "O": 66, "Si": 6}, "density_g_per_cm3": 6.983, "youngs_modulus_gpa": 45.477, "mean_coordination": 5.079, "mean_bond_length_angstrom": 2.17, "formation_energy_ev_per_atom": -1.927, "bulk_modulus_gpa": 36.948, "shear_modulus_gpa": 17.56, "failures": [], "structure_from_the_learned_potential": {"cubic_cell_side_angstrom": 12.112, "positions_angstrom": {"Bi": [[3.865, 8.666, 8.978], [11.636, 9.239, 2.898], [5.086, 1.818, 5.448], [7.792, 11.361, 10.342], [11.135, 4.216, 6.77], [12.028, 1.511, 4.792], [2.45, 3.081, 7.388], [11.959, 0.785, 8.846], [5.461, 11.349, 0.816], [8.664, 4.776, 1.695], [3.018, 10.185, 4.086], [1.846, 5.451, 10.178], [10.902, 10.945, 11.964], [9.113, 6.581, 4.697], [5.999, 7.656, 3.393], [3.234, 8.241, 0.564], [6.952, 7.889, 11.496], [0.591, 9.354, 9.549], [8.869, 4.502, 9.856], [9.102, 1.445, 2.628], [6.809, 7.467, 7.127], [8.683, 0.731, 6.631], [4.096, 1.025, 9.462], [10.476, 9.622, 6.407], [3.636, 4.873, 3.667], [1.237, 6.979, 6.749]], "Nb": [[11.717, 6.94, 0.229], [0.034, 5.395, 3.611], [2.096, 11.937, 1.373], [6.863, 10.763, 4.551], [9.992, 7.558, 9.056], [5.032, 5.217, 9.62]], "O": [[0.25, 11.52, 1.325], [10.473, 9.369, 9.539], [1.842, 5.766, 4.218], [2.37, 6.964, 8.707], [10.463, 5.633, 0.43], [11.995, 2.771, 0.116], [2.471, 9.906, 1.667], [5.767, 9.411, 7.436], [7.056, 8.256, 5.12], [5.933, 12.069, 11.026], [0.395, 11.177, 10.612], [3.292, 12.055, 12.102], [12.065, 3.607, 4.827], [3.413, 4.108, 9.083], [0.815, 11.138, 7.954], [6.757, 2.921, 6.023], [9.892, 10.369, 2.175], [8.402, 10.872, 5.703], [1.711, 1.746, 1.67], [11.636, 7.945, 7.618], [5.096, 10.016, 4.044], [11.984, 6.993, 2.536], [11.619, 7.204, 10.446], [7.0, 0.233, 3.753], [8.137, 3.184, 3.017], [0.824, 4.963, 7.586], [7.653, 6.351, 3.111], [2.996, 12.009, 3.068], [10.444, 3.115, 10.144], [0.43, 10.017, 5.585], [3.743, 5.903, 10.951], [5.803, 11.681, 6.105], [4.375, 11.285, 8.479], [2.346, 9.179, 7.24], [4.749, 6.379, 4.559], [2.607, 11.458, 5.824], [8.448, 8.553, 0.778], [4.381, 1.873, 7.446], [9.371, 2.839, 0.571], [8.881, 8.037, 7.502], [2.665, 8.967, 10.842], [1.383, 6.418, 0.158], [7.739, 11.099, 0.763], [6.252, 4.491, 10.671], [10.375, 0.831, 11.325], [9.918, 1.295, 4.834], [11.621, 8.793, 0.694], [5.9, 4.753, 7.876], [2.067, 1.493, 8.91], [8.636, 7.105, 10.227], [12.111, 2.132, 7.022], [7.05, 9.449, 10.18], [10.254, 8.626, 4.46], [10.296, 12.0, 7.593], [11.526, 6.036, 5.359], [10.126, 5.175, 3.257], [10.21, 5.652, 8.625], [3.696, 3.533, 5.256], [5.203, 9.278, 0.358], [0.663, 4.139, 2.263], [7.822, 5.403, 6.271], [8.263, 3.476, 8.076], [7.028, 11.733, 8.335], [5.504, 7.068, 9.328], [7.485, 9.71, 2.989], [11.342, 1.967, 2.613]], "Si": [[10.519, 2.407, 11.615], [5.75, 11.016, 7.605], [7.157, 4.126, 7.034], [1.585, 10.515, 6.657], [0.375, 2.656, 1.656], [8.414, 9.904, 1.665]]}}, "structure_relaxed_by_dft": {"cubic_cell_side_angstrom": 11.971, "positions_angstrom": {"Bi": [[3.866, 8.627, 8.877], [11.561, 9.135, 2.919], [4.926, 1.758, 5.318], [7.8, 11.213, 10.174], [10.947, 4.145, 6.733], [11.966, 1.454, 4.745], [2.384, 2.985, 7.328], [11.77, 0.789, 8.869], [5.442, 11.225, 0.796], [8.486, 4.665, 1.646], [2.971, 10.091, 4.044], [1.755, 5.4, 10.039], [10.786, 10.774, 11.847], [8.971, 6.552, 4.634], [5.856, 7.567, 3.344], [3.2, 8.055, 0.569], [6.853, 7.754, 11.338], [0.626, 9.241, 9.436], [8.712, 4.422, 9.723], [9.026, 1.341, 2.646], [6.764, 7.39, 7.096], [8.482, 0.798, 6.625], [4.085, 1.06, 9.472], [10.327, 9.589, 6.386], [3.54, 4.875, 3.635], [1.236, 6.896, 6.633]], "Nb": [[11.56, 6.858, 0.301], [11.945, 5.276, 3.59], [2.123, 11.806, 1.309], [6.823, 10.567, 4.501], [9.936, 7.455, 8.974], [4.949, 5.146, 9.56]], "O": [[0.282, 11.404, 1.351], [10.336, 9.265, 9.535], [1.766, 5.88, 4.137], [2.372, 6.895, 8.588], [10.248, 5.582, 0.387], [11.879, 2.818, 0.083], [2.483, 9.778, 1.678], [5.693, 9.332, 7.315], [7.017, 8.16, 5.05], [5.942, 0.013, 10.874], [0.448, 11.081, 10.514], [3.309, 11.905, 11.861], [0.022, 3.581, 4.77], [3.355, 4.039, 9.042], [0.658, 10.975, 7.811], [6.605, 2.915, 5.851], [9.808, 10.222, 2.175], [8.282, 10.713, 5.715], [1.774, 1.752, 1.569], [11.518, 7.902, 7.547], [5.058, 9.807, 4.041], [11.711, 6.939, 2.471], [11.511, 7.063, 10.302], [7.012, 0.165, 3.65], [8.018, 3.081, 3.012], [0.796, 4.907, 7.555], [7.522, 6.267, 3.032], [3.07, 11.911, 2.985], [10.369, 3.101, 9.954], [0.469, 9.931, 5.41], [3.685, 5.892, 10.878], [5.703, 11.569, 5.985], [4.31, 11.166, 8.43], [2.348, 9.128, 7.122], [4.671, 6.317, 4.644], [2.553, 11.466, 5.772], [8.463, 8.41, 0.691], [4.336, 1.847, 7.353], [9.225, 2.804, 0.491], [8.849, 8.009, 7.374], [2.636, 8.872, 10.739], [1.352, 6.313, 0.212], [7.715, 10.947, 0.707], [6.173, 4.421, 10.622], [10.32, 0.835, 11.136], [9.849, 1.202, 4.792], [11.601, 8.742, 0.604], [5.82, 4.702, 7.808], [2.049, 1.436, 8.9], [8.485, 6.95, 10.012], [11.963, 2.043, 6.929], [6.948, 9.322, 9.996], [10.127, 8.568, 4.466], [9.954, 11.922, 7.806], [11.333, 5.963, 5.343], [10.009, 5.043, 3.192], [10.078, 5.549, 8.462], [3.507, 3.488, 5.189], [5.179, 9.126, 0.363], [0.745, 4.12, 2.233], [7.762, 5.345, 6.221], [8.124, 3.324, 7.932], [6.933, 11.681, 8.2], [5.463, 7.0, 9.258], [7.382, 9.514, 2.896], [11.263, 1.955, 2.566]], "Si": [[10.417, 2.41, 11.441], [5.649, 10.938, 7.503], [7.032, 4.057, 6.915], [1.552, 10.45, 6.552], [0.425, 2.646, 1.61], [8.356, 9.733, 1.611]]}}, "run_times": ["melt and quench on the learned potential PET-MAD-S 1.6 (with VASP's single points, to correct its pressure), 6 runs (98 to 104 atoms): 8,145 to 8,751 s each on 4 vCPUs (AMD EPYC).", "r²SCAN+rVV10 relaxation in VASP, 6 runs (98 to 104 atoms): 1,022 to 5,198 s each on 16 vCPUs (AMD EPYC, Intel Xeon).", "r²SCAN response to a field in VASP, 4 runs (98 to 104 atoms): 1,522 to 5,020 s each on 16 vCPUs (AMD EPYC, Intel Xeon).", "r²SCAN response to a field in VASP (again, by damped steps, as the Born charges had missed their sum rule), 2 runs (98 to 104 atoms): 4,640 to 5,864 s each on 16 vCPUs (AMD EPYC).", "r²SCAN+rVV10 force constants in VASP, 2 runs (98 to 104 atoms): 542 to 552 s each on 16 vCPUs (AMD EPYC, Intel Xeon).", "r²SCAN+rVV10 elastic constants in VASP, 6 runs (98 to 104 atoms): 993 to 1,726 s each on 16 vCPUs (AMD EPYC, Intel Xeon).", "HSE06 levels in VASP, 4 runs (98 to 104 atoms): 254 to 333 s each on 16 vCPUs (AMD EPYC, Intel Xeon).", "r²SCAN optical spectrum in VASP, 4 runs (98 to 104 atoms): 639 to 984 s each on 16 vCPUs (AMD EPYC, Intel Xeon).", "r²SCAN response to a field in VASP (again, by damped steps, as the Born charges had missed their sum rule), with no result, 2 runs: 3,748 to 8,780 s each on 16 vCPUs (AMD EPYC)."]}